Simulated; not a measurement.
{"formula": "TlPaI6", "space_group": "C2/m", "property": "orbital make-up of the electronic states", "method": {"name": "r²SCAN+rVV10, with Löwdin's projections of the states", "program": "our DFT code", "known_error": "In our tests on 61 crystals, our DFT code and VASP agreed within 0.05 eV on a centre and 1 point on a share nine times in ten, but another choice of orbitals often changes a share by 10 to 60% of itself, and typically moves a centre by 0.1 eV, or by 0.3 for an early metal's d and 0.7 for a metal's p."}, "notes": ["Our DFT code projects the states on free atoms' orbitals, made orthogonal by Löwdin's method, and our own script averages over energy, so counts and shares are approximate.", "A shell's centre is the mean energy of the middle 80% of its filled states, over all its element's atoms, and its marks are the means around their 10% and 90% points. Its count includes its share of the bonds, so a formally empty shell has one too.", "Energies are from the valence-band top, and states are counted down to −12 eV, or −17 for Tl 6s, Tl 6p, Pa 6d and I 5p. A shell may have gaps between its marks, so its centre is a mean and needn't be a level. Weight in a distant band can pull a mark far out, and the centre too.", "In reality the 5f states of Pa are much changed by spin–orbit coupling and by correlation, which are left out, so their figures are only a rough guide.", "The shares of the highest filled and the lowest empty state are means over any states that are degenerate with them. Those within 0.3 eV can differ, since a flatter band nearby can outweigh that state.", "The rest of the states lies in shells that aren't named, such as most elements' outer s, or in no orbital, as between the atoms. Most metals' empty p shells aren't projected on, so their neighbours' counts and shares take in part of that weight.", "The d shell of Pa is wide enough to take in part of the neighbours' states, so its weight in the filled states can be too high.", "These states are calculated without spin–orbit coupling, which would split I 5p and Tl 6p.", "The remaining notes are on the crystal's structure and ground state.", "Few compounds of Pa have been made, so a missing competing phase is likelier than usual.", "Where empty 5f levels set the gap, that in r²SCAN+rVV10 can be far narrower than a hybrid functional's, and we haven't tested it against measurement.", "With spin–orbit coupling a gap in r²SCAN+rVV10 is usually too narrow, so it needn't be nearer the real one than the gap without."], "structure": {"cell": {"a": 8.142, "b": 12.354, "c": 7.605, "beta": 106.33}, "sites": [["Tl", "2a", 0, 0, 0], ["Pa", "2d", 0, 0.5, 0.5], ["I", "4i", 0.2391, 0, 0.6973], ["I", "8j", 0.1906, 0.3299, 0.7459]], "relaxed_in": "r²SCAN+rVV10", "starting_structure": "a calculated one from the Alexandria database"}, "values": {"filled_shells": {"Tl 6s": {"electrons_per_atom": 2.0, "centre_eV": -3.88, "lower_mark_eV": -4.8, "upper_mark_eV": -0.5}, "Tl 6p": {"electrons_per_atom": 1.0, "centre_eV": null, "lower_mark_eV": null, "upper_mark_eV": -1.1}, "Pa 6d": {"electrons_per_atom": 2.8, "centre_eV": null, "lower_mark_eV": null, "upper_mark_eV": -1.3}, "Pa 5f": {"electrons_per_atom": 1.7, "centre_eV": -0.98, "lower_mark_eV": -1.9, "upper_mark_eV": -0.4}, "I 5p": {"electrons_per_atom": 5.1, "centre_eV": -1.42, "lower_mark_eV": -2.7, "upper_mark_eV": -0.4}}, "shares_within_0.3_eV_of_the_valence_band_top_percent": {"I 5p": 88, "Tl 6s": 5, "Pa 5f": 4, "Pa 6d": 1, "the rest": 1}, "shares_within_0.3_eV_of_the_conduction_band_bottom_percent": {"Pa 5f": 93, "I 5p": 6, "the rest": 1}, "shares_of_the_highest_filled_state_percent": {"I 5p": 77, "Tl 6s": 12, "Pa 5f": 10, "the rest": 1}, "shares_of_the_lowest_empty_state_percent": {"Pa 5f": 99}}, "ground_state": {"method": "r²SCAN+rVV10", "program": "our DFT code", "energy_above_hull_meV_per_atom": 0, "magnetic_order": "none"}, "notes_on_the_results": {"notes": ["Part of Tl 6p lies far down, among the s bands, which pull its lower mark down to −11.6 eV, and can pull its centre too, which comes out at −3.65 eV, so neither is given as a value.", "Part of Pa 6d lies far down, among the s bands, which pull its lower mark down to −11.7 eV, and can pull its centre too, which comes out at −3.31 eV, so neither is given as a value."]}, "run_times": {"this_property": ["Our DFT code, r²SCAN+rVV10 single point with density of states (8 atoms, 4×4×4 k-mesh, 648-point k-mesh for the density of states): 20 s on 16 vCPUs (AMD EPYC)."]}}